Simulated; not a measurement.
{"formula": "Rb2Ni2PtS4", "space_group": "Fmmm", "property": "effective masses", "method": {"name": "r²SCAN without spin–orbit coupling or phonons, as the bare bands' conductivity masses, averaged over each edge's carriers at 300 K", "program": "The DFT code and BoltzTraP2 26.3.1"}, "notes": ["A carrier's mass is the harmonic mean over directions.", "The distance to the next band is the least at one k-point, among the states within 0.1 eV of the edge.", "Spin–orbit coupling on its heavy atoms can change the masses markedly.", "Coordinates of k are in the reciprocal axes of the conventional cell.", "The remaining notes are on the crystal's structure and ground state.", "The gap in r²SCAN is typically 20 to 30% too narrow, by our tests."], "caution": "Some of these results are doubtful; see the notes after them.", "values": {"electron_mass_mₑ": 1.7, "electron_masses_by_direction_mₑ": {"along a": 1.4, "along c": 1.9, "along b": 2.0}, "electron_density_of_states_mass_mₑ": 5.2, "effective_density_of_conduction_states_at_300_K_per_cm3": 2.9e+20, "conduction_bottom_at": "near k = (0.38, 0.38, 1)", "distance_to_the_next_conduction_band_eV": 0.22, "hole_mass_mₑ": 7.4, "hole_masses_by_direction_mₑ": {"along a": 4.9, "along b": 6.2, "along c": 25}, "hole_density_of_states_mass_mₑ": 13, "effective_density_of_valence_states_at_300_K_per_cm3": 1.2e+21, "valence_top_at": "Γ", "distance_to_the_next_valence_band_eV": 0.0}, "structure": {"cell": {"a": 5.859, "b": 10.541, "c": 13.53}, "sites": [["Rb", "8i", 0, 0, 0.3412], ["Ni", "8e", 0.25, 0.25, 0], ["Pt", "4a", 0, 0, 0], ["S", "16m", 0, 0.1741, 0.1078]], "relaxed_in": "r²SCAN", "starting_structure": "a calculated one from the Open Quantum Materials Database"}, "ground_state": {"method": "r²SCAN", "program": "dft", "energy_above_hull_meV_per_atom": 10, "magnetic_order": "none"}, "notes_on_the_results": {"notes": ["HSE06 puts the conduction bottom near k = (0.2, 0.6, 1), so the electrons' masses may differ from these.", "HSE06 puts the valence top near k = (0.2, 1, 0.2), so the holes' masses may differ from these.", "The gap of these bands, 1.21 eV, is well under HSE06's with spin–orbit coupling, 2.19, but HSE06 can overstate the gaps of such compounds, so either may be the nearer."], "on_the_method": {"known_error": "We have no test on bands as narrow as its holes', whose masses depend strongly on the functional, and whose real carriers often hop as small polarons."}}, "run_times": {"this_property": ["r²SCAN single point with band energies, 2 runs (9 atoms, 48 k-points): 15 s (bands at 1 k-point) and 19 s (bands at 57 k-points) on 4 vCPUs (Intel Xeon).", "r²SCAN single point with band energies, 4 runs (9 atoms, 48 k-points): from 6 s (bands at 320 k-points) to 16 s (bands at 279 k-points) on 16 vCPUs, summing to 35 s.", "BoltzTraP2, band interpolation and Boltzmann transport (9 atoms, 5 bands, 548 irreducible k-points): 5 s on 4 vCPUs (AMD EPYC).", "Together these used 12 vCPU-minutes."]}}